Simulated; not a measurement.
{"formula": "Sr5Ga6O14", "space_group": "P2_1/c", "property": "point defect", "of": {"defect": "interstitial O"}, "method": {"name": "HSE06 supercell at one k-point, with the atoms held where r²SCAN left them after a search in PBEsol, and corrected for its size", "program": "VASP 6.6.1, with our DFT code for the band gap and the permittivities, and pydefect 0.10.1 for the correction", "known_error": "This sort of defect wasn't checked systematically, but donors' levels deeper than 0.1 eV were 0.3 eV from measured ones on average, and anion vacancies' 0.5 eV."}, "notes": ["Charges from +2 to −2 were calculated, in a supercell of 100 atoms whose images lie 11.6 Å apart. There, at one mean-value k-point, away from Γ, VASP relaxed 16 defect structures with PBEsol, and then, with r²SCAN, the best at each charge that the defect held. A relaxation stops, often at its first step in the second functional, once it is predicted to gain under 4 meV more in the first or 8 meV in the second, and that gain is counted. One that runs out of steps may have up to 50 meV left. The size correction (after Kumagai and Oba) uses a static permittivity of 8.2 to 12.2 by axis.", "Only its likeliest places were calculated, so a lower one may have been missed.", "The remaining notes are on the crystal's structure and ground state.", "The measured crystal that matches it was made under high pressure, and may be only metastable at normal pressure.", "The gap in r²SCAN is typically 20 to 30% too narrow, by our tests."], "caution": "Some of these results are doubtful; see the notes after them.", "structure": {"cell": {"a": 8.156, "b": 8.191, "c": 10.894, "beta": 92.33}, "sites": [["Sr", "2a", 0, 0, 0], ["Sr", "4e", 0.1593, 0.09, 0.469], ["Sr", "4e", 0.4083, 0.7477, 0.0026], ["Ga", "4e", 0.1043, 0.7287, 0.7394], ["Ga", "4e", 0.2688, 0.0862, 0.753], ["Ga", "4e", 0.3867, 0.0598, 0.2122], ["O", "4e", 0.1015, 0.1816, 0.8377], ["O", "4e", 0.1058, 0.7208, 0.9056], ["O", "4e", 0.1633, 0.5774, 0.1618], ["O", "4e", 0.228, 0.5819, 0.6515], ["O", "4e", 0.3369, 0.2381, 0.6387], ["O", "4e", 0.4133, 0.0586, 0.3771], ["O", "4e", 0.4243, 0.0104, 0.8654]], "relaxed_in": "r²SCAN", "starting_structure": "a measured one from the Crystallography Open Database"}, "values": {"stable_charges": null, "transition_levels": null}, "ground_state": {"method": "r²SCAN", "program": "our DFT code", "energy_above_hull_meV_per_atom": 4, "magnetic_order": "none"}, "notes_on_the_results": {"notes": ["VASP then ran HSE06 on five of the defect's structures and on the perfect cell, with the atoms held. Those are the states that were stable in r²SCAN or might become so, and the hybrid hasn't tested any other charge. The valence-band top is the perfect cell's highest level, moved by r²SCAN's step from its k-point to the true top, and the gap of 4.8 eV is HSE06's by our DFT code.", "Its levels in HSE06 aren't settled, since not every run finished soundly.", "Counting from the valence-band top, the study from r²SCAN's energies, in the same gap, has (+1/0) at 0.94 eV; (0/−2) at 2.66 eV.", "These further numbers aren't settled. By HSE06's own states, at +1, 0, −1 and −2, (+1/0) lies 0.90 eV above the valence-band top, and (0/−2) lies 1.93 eV below the conduction-band bottom."]}, "run_times": {"this_property": ["Our DFT code, r²SCAN single point (50 atoms, 18 k-points): 12 s on 16 vCPUs (AMD EPYC).", "Our DFT code, HSE06 single point with band energies (50 atoms, 8 k-points, bands at 1 k-point): 2.8 min on 32 vCPUs (AMD EPYC).", "Our DFT code, r²SCAN single point with band energies (50 atoms, 36 k-points, bands at 4 k-points): 19 s on 16 vCPUs (AMD EPYC).", "Our DFT code, r²SCAN DFPT Γ-point phonons, permittivity and Born charges with their ground state (50 atoms, 18 k-points, further k-points of its own for the field's response): 5.1 min on 16 vCPUs (AMD EPYC).", "pydefect, finite-size charge corrections, 18 runs: 2 to 4 s each on 4 vCPUs, summing to 39 s.", "Its runs, timed or not, include those on the perfect crystal, and the semilocal search for the defect's structures."]}}